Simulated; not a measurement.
{"formula": "Ba3InSi", "space_group": "C2/m", "property": "magnetic ground state among collinear orders", "method": {"name": "r²SCAN", "program": "dft", "known_error": "On metals with no moment on V to Ni or in an f shell in our tests, it told rightly whether a magnet has a net moment or is an antiferromagnet in 4 of 7, gave moments to 7 of 18 that have no magnetic order, and made weak magnets' moments several times too large. Its competing phases and elements may have used any of our builds. Put on one zero, their energies agreed within 0.13 meV per atom in nine of ten, but about one magnetic run in fifty ended in another state."}, "notes": ["The moments are spins alone, and a site's is that within a sphere whose radius is about 0.4 of its atom's shortest bond.", "A label such as Ba2 counts that element's sites, in the structure's order."], "caution": "Some of these results are doubtful; see the notes after them.", "values": {"magnetic_order": "ferromagnetic", "kind_of_order_is_decided_in_this_method": false, "net_moment_μB_per_formula_unit": 0.16, "magnetisation_T": 0.009, "site_moments_μB": {"Ba2": 0.04, "In": 0.12}, "spin_polarisation_at_fermi_level_percent": -6, "list_of_orders": [{"order": "parallel spins", "energy_meV_per_magnetic_atom": 0}, {"order": "no moments", "energy_meV_per_magnetic_atom": 59}]}, "structure": {"cell": {"a": 19.426, "b": 4.231, "c": 10.059, "beta": 95.29}, "sites": [["Ba", "4i", 0.0501, 0, 0.1822], ["Ba", "4i", 0.2448, 0, 0.802], ["Ba", "4i", 0.3931, 0, 0.4345], ["In", "4i", 0.3949, 0, 0.0778], ["Si", "4i", 0.2214, 0, 0.4519]], "relaxed_in": "r²SCAN", "starting_structure": "a calculated one from the Alexandria database"}, "ground_state": {"method": "r²SCAN", "program": "dft", "energy_above_hull_meV_per_atom": 102}, "notes_on_the_results": {"notes": ["A rougher run with slight opposed spins ended close enough in energy to parallel spins that those may not be the lowest, so the kind of order isn't decided.", "By their coarse meshes of k-points, the list's energies can be several meV off.", "The polarisation is averaged over about 0.1 eV, and is negative since it favours the minority spin.", "DFT often gives a metal weak moments that the real one lacks, so this one's may not be real.", "This is the lowest state found from seven collinear starts. The list's distances and energies, per In, are from rougher runs with fewer k-points, on the structure relaxed from parallel spins. With the two compared states relaxed and with the full k-points, the best other state lies 52 meV per In higher. One rougher run, whose opposed spins are slight within the atomic spheres, ended 8.4 meV per In above parallel spins, and isn't counted among the other states. So parallel spins may lead by less or not at all."]}}